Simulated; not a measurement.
{"film": "amorphous InGaZnO₄ (cooled at 3 K/ps)", "defect": "an added O₂ molecule", "series": "O₂ molecules in amorphous InGaZnO₄ (cooled at 3 K/ps), from site to site", "method": "Plane-wave PAW DFT in our DFT code, at the one k-point (¼, ¼, ¼) and at the film's own fixed lattice. r²SCAN found the structures, with the middle of a smooth cutoff at 330 eV in the searches and then at 540 eV. HSE06, DD-PBE0 and HISS are single points at those structures, at 510 eV. DD-PBE0 has 1/ε∞ = 0.275 of exact exchange, by the film's calculated ε∞, and HISS is a double range-separated hybrid. An even number of electrons was relaxed without spin, and then tested for a lower magnetic state in r²SCAN, but not in the hybrids. \"HSE06, relaxed\" is no single point, but has each structure converged again in HSE06. At each charge DFT relaxed starting structures about the site. Where a first round of those gave a form of the wanted sort, with an even number of electrons, a learned potential proposed more. The lowest form of that sort was taken, which needn't be the lowest in the cell. Where hops were searched, it then settled, step by step, into any lower minimum that it reaches with its charge kept, either over less than 0.2 eV or, if that minimum is no hop away, by a way no higher than its lowest hop. The film wasn't annealed about it. The two added O stay bonded: as a molecule at 0, a superoxide at −1 and a peroxide at −2. Unlike other even forms, the molecule was relaxed with spin, as a triplet, and has to keep at least 1.4 of its spin of 2 on its own atoms. Two separate added O may lie lower, and so may the charge −4, as two oxide ions. The first starts lay within about 3.5 Å of the chosen O, and were followed wherever they relaxed to. No dispersion correction was added, which would lower a molecule's energy in the film. Its turning and rattling are treated as harmonic vibrations, which is crude in a wide void. A formation energy has the Fermi level at the same method's conduction edge, counts O from ½O₂ at rest, and has Kumagai and Oba's correction for a charge's images. A level (q/q′) is the Fermi level at which those charges' lowest forms tie. Unless they say otherwise, levels are counted from the same method's conduction edge in the perfect cell, with its atoms at rest, so a positive one is in the band. The valence edge is that cell's highest filled level, and a level under it means that the holes would rather be in the band. Two charges' forms may lie at different places, and what is calculated from both then includes the energy of that move. The edges are from a 2×2×2 mesh through Γ. Electrons that spread over more than a quarter of the atoms are the band's, and give no value. Atoms' charges and spins, lengths and harmonic wavenumbers are r²SCAN's, the last with all but the defect's own atoms held. A free energy adds the ideal gases, those atoms' modes and an O₂'s spin states, less the chosen O's three modes for each O of the film that those atoms include or replace, and no other change in the film's vibrations or edges. To see whether the glass itself had relaxed, each of r²SCAN's forms was undone and relaxed, which can miss a gain. A form one hop away wasn't, and may include one. It's the end of a hop that was recorded, and others may end lower. In, Ga and Zn count as bonded to O, F or N within 2.65, 2.35 and 2.5 Å, and to Cl within 0.35 more. Two anions are bonded within 2.1 Å, or 2.3 with Cl. A metal's count of O leaves out an added O₂. Its bond to O is broken or made if it passes that length by 0.15 Å on both sides. Coordinates are in Å from the middle of the defect's anions, or from the O that has most of a lone hole, as are a form's distances to the chosen site and to other forms. The film's change leaves out any atom that is added or taken out, with its bonds.", "film's_making": "The film is modelled by 8 cubic, periodic and stoichiometric cells of 168 atoms, with no surface and no hydrogen of their own. A learned potential cooled each from a melt, at 3 K/ps from 1,900 to 700 K, at no pressure. r²SCAN relaxed the cells to zero pressure, though a cube keeps a shear stress of about 1 GPa, and aged them: it put a vacancy (neutral, and +2) or a proton at each O, or a hydride beside each metal atom, relaxed, undid that and relaxed again, and kept any form that was over 0.04 eV lower with no O–O or metal–metal bond. A wider search can still find lower ones. A sputtered or ALD film isn't made so, and its structure may differ.", "known_errors": "At 30 sites of ten such defects in three compositions, r²SCAN's search was repeated with up to twice the starts and other random shakes. Of their 55 forms, 51 kept their energy within 0.05 eV. The other four differed by 0.3 to 0.5 eV (20 to 35% of r²SCAN's mean gap), two each way, so a search can miss a lower form. In cells four times as large, relaxed again in r²SCAN at the lower cutoff and with no new search, 55 formation energies moved by 0.13 eV, and 39 levels by 0.12 (root mean squares; both about 9% of that gap). Those of charged added O, of two holes and of two trapped electrons moved by up to 0.5. At the same structures, 16 r²SCAN levels differed in VASP by 0.04 eV, and 47 formation energies by 0.08 (root mean squares; 3 and 6% of that gap). From each method's conduction edge, 27 two-electron levels of added O, and of N, F or Cl in an O's place, lay on average 0.60 eV higher in r²SCAN than in the RPA with G₀W₀'s edge, and 0.42 higher in HSE06 (20 and 14% of G₀W₀'s gap). DD-PBE0's and HISS's differed from the RPA's by 2 and 4% of it (root mean squares).", "lab_check": "No energy or level of this defect in an amorphous film was compared with a measurement, so those and their trends with composition are unchecked. We found no sound measured energy of a peroxide of In, Ga or Zn. In crystals, the enthalpies of making Li₂O₂, SrO₂ and BaO₂ from their metals' oxides and O₂ were compared with measured ones, at 298 K and with r²SCAN's harmonic modes. HSE06's were too high by 0.29 eV for each added O (a root mean square; 49% of their size), which misses our bar of 0.2 eV, DD-PBE0's by 49%, HISS's by 41% and r²SCAN's by 27%. HSE06's changes between metals were off by 17% of the measured changes, within our bar of 50%. HSE06's gap of amorphous InGaZnO₄ is 21% under measured ones, and DD-PBE0's and HISS's are 8 to 9% over.", "cell": {"atoms": "In24 Ga24 Zn24 O96", "side_Å": 12.88, "film's_density_g/cm³": 5.88}, "site": "cell 5, site 153, an O that was chosen beside its cell's widest void", "cell's_gap_eV": {"r²SCAN": 1.35, "HSE06": 2.49, "DD-PBE0": 3.43, "HISS": 3.4, "HSE06, relaxed": 2.57}, "calculated_static_permittivity_in_the_correction": 12.8, "charges": [{"charge": "0", "starting_structures": "37, of which 4 shared their charge with a band, or had another spin on the molecule", "it_is": "a triplet O₂ molecule", "bonds": ["O–O at 1.213 Å"], "its_anions": [{"atom": "O", "its_metals_(and_how_many_O_each_has)": "none", "Bader_charge_e": -0.02, "spin": 0.97}, {"atom": "O", "its_metals_(and_how_many_O_each_has)": "none", "Bader_charge_e": -0.12, "spin": 0.84}], "from_the_chosen_site_Å": 2.4, "film's_change": {"furthest_move": "O by 0.96 Å", "move_over_0.5_Å": "1 O, 1 In and 1 Ga", "bonds_broken": "2 In–O and 1 Ga–O", "bonds_made": "1 In–O, 1 Ga–O and 1 Zn–O"}, "atoms_within_3.5_Å_xyz": "O 0.38 -0.19 -0.43; O -0.38 0.19 0.43; O -0.16 1.70 -1.91; Zn 0.06 -2.77 0.10; O 1.84 -2.01 0.70; O -1.72 -2.23 -0.17; Ga 2.14 -0.62 1.90; O 2.64 0.93 1.05; In -2.24 1.45 -1.55; O -1.17 -0.90 -2.81; O -0.04 2.12 2.37; In -2.92 -0.89 0.96; O -2.41 2.12 0.42; O 0.76 -0.55 3.13; Ga -1.02 3.06 1.20; O -1.86 -0.64 2.82", "its_own_atoms'_wavenumbers_cm⁻¹": [1522, 232, 179, 145, 114, 87], "formation_energy_eV": {"r²SCAN": 0.85, "HSE06": 1.32, "DD-PBE0": 1.29, "HISS": 1.25, "HSE06, relaxed": 1.3}, "to_add_for_a_free_energy_eV": {"against": "0.2 bar of O₂", "100 °C": 0.62}}, {"charge": "−1", "starting_structures": "14, of which 1 shared their charge with a band, or had another spin on the molecule", "it_is": "a superoxide ion", "bonds": ["O–O at 1.324 Å"], "its_anions": [{"atom": "O", "its_metals_(and_how_many_O_each_has)": "Zn at 2.18 Å (4 O), Ga at 2.33 Å (4 O)", "Bader_charge_e": -0.37, "spin": 0.48}, {"atom": "O", "its_metals_(and_how_many_O_each_has)": "In at 2.31 Å (5 O), In at 2.38 Å (5 O)", "Bader_charge_e": -0.48, "spin": 0.35}], "from_the_chosen_site_Å": 2.11, "film's_change": {"furthest_move": "O by 1.14 Å", "move_over_0.5_Å": "1 O and 1 Ga", "bonds_broken": "1 In–O and 1 Ga–O", "bonds_made": "1 Ga–O"}, "its_own_atoms'_wavenumbers_cm⁻¹": [1135, 378, 310, 274, 250, 182], "highest_filled_Kohn–Sham_level,_where_it's_over_the_valence_edge_and_lies_at_the_defect,_from_the_conduction_edge_eV": {"r²SCAN": -0.74, "HSE06": -2.0, "DD-PBE0": -2.97, "HISS": -3.06, "HSE06, relaxed": -1.82}, "formation_energy_eV": {"r²SCAN": 0.36, "HSE06": 0.61, "DD-PBE0": 0.18, "HISS": 0.0, "HSE06, relaxed": 0.56}, "of_which_the_images'_correction_in_r²SCAN_eV": 0.08, "to_add_for_a_free_energy_eV": {"against": "0.2 bar of O₂", "100 °C": 0.72}}, {"charge": "−2", "starting_structures": "40", "it_is": "a peroxide ion", "bonds": ["O–O at 1.460 Å"], "its_anions": [{"atom": "O", "its_metals_(and_how_many_O_each_has)": "Zn at 2.01 Å (4 O), Ga at 2.02 Å (4 O)", "Bader_charge_e": -0.7}, {"atom": "O", "its_metals_(and_how_many_O_each_has)": "In at 2.18 Å (5 O), In at 2.22 Å (5 O)", "Bader_charge_e": -0.71}], "from_the_chosen_site_Å": 2.1, "film's_change": {"furthest_move": "O by 1.20 Å", "move_over_0.5_Å": "1 O and 1 Ga", "bonds_broken": "1 In–O and 1 Ga–O", "bonds_made": "1 Ga–O"}, "atoms_within_3.5_Å_xyz": "O 0.61 -0.40 -0.06; O -0.61 0.40 0.06; Zn 0.46 -2.37 -0.40; Ga 2.21 -0.42 1.17; In -1.38 1.05 -1.88; In -2.39 -0.82 0.53; O -1.41 -2.28 -0.72; O 0.56 1.73 -2.26; O 1.13 -0.41 2.71; O 0.29 2.27 1.97; O -1.50 -0.62 2.56; Ga -0.68 3.00 0.64; O 2.46 -1.96 0.15; Ga -0.42 0.92 3.03; O -2.09 2.39 -0.38; O 3.03 1.12 0.59; O -0.75 -0.77 -3.17; O -3.12 -0.22 -1.45", "its_own_atoms'_wavenumbers_cm⁻¹": [900, 505, 434, 381, 326, 229], "highest_filled_Kohn–Sham_level,_where_it's_over_the_valence_edge_and_lies_at_the_defect,_from_the_conduction_edge_eV": {"r²SCAN": -0.3, "HSE06": -1.43, "DD-PBE0": -2.38, "HISS": -2.38, "HSE06, relaxed": -1.41}, "formation_energy_eV": {"r²SCAN": 0.2, "HSE06": 0.22, "DD-PBE0": -0.61, "HISS": -0.82, "HSE06, relaxed": 0.15}, "of_which_the_images'_correction_in_r²SCAN_eV": 0.4, "to_add_for_a_free_energy_eV": {"against": "0.2 bar of O₂", "100 °C": 0.78}}], "between_the_charges'_forms_in_r²SCAN_Å": {"0 and −1": 0.5, "0 and −2": 0.6, "−1 and −2": 0.1}, "levels_from_the_conduction_edge_eV": {"(0/−2)": {"r²SCAN": -0.33, "HSE06": -0.55, "DD-PBE0": -0.95, "HISS": -1.03, "HSE06, relaxed": -0.58}, "(0/−1)": {"r²SCAN": -0.5, "HSE06": -0.71, "DD-PBE0": -1.11, "HISS": -1.25, "HSE06, relaxed": -0.74}, "(−1/−2)": {"r²SCAN": -0.16, "HSE06": -0.39, "DD-PBE0": -0.79, "HISS": -0.82, "HSE06, relaxed": -0.41}}, "correlation_energy_U,_the_second_electron's_level_less_the_first's_eV": {"r²SCAN": 0.34, "HSE06": 0.31, "DD-PBE0": 0.32, "HISS": 0.42, "HSE06, relaxed": 0.33}, "stablest_of_these_charges_at_the_conduction_edge,_before_any_hop": {"r²SCAN": "−2", "HSE06": "−2", "DD-PBE0": "−2", "HISS": "−2", "HSE06, relaxed": "−2"}, "those_methods_agree_on_it": true, "note_on_the_runs": "A run of rough relaxations has up to four, with the time of all and the steps of the longest.", "run_times": ["rough r²SCAN relaxations of a search, in our DFT code, 11 runs (168 to 170 atoms): 42 to 1,040 s each on 8 vCPUs (AMD EPYC, Intel Xeon).", "rough r²SCAN relaxations of a search, in our DFT code, 30 runs (168 to 170 atoms): 86 to 2,215 s each on 4 vCPUs (AMD EPYC, Intel Xeon).", "relaxations with a learned potential, and not DFT, 2 runs (170 atoms): 6 to 10 s each on one shared H100.", "r²SCAN relaxation and single point, in our DFT code (170 atoms): 429 s on 16 vCPUs (AMD EPYC).", "single points in HSE06, DD-PBE0, HISS, with the search for lower states, in our DFT code, 3 runs (170 atoms): 41 to 337 s each on one H100.", "HSE06 relaxation and single point, in our DFT code, 3 runs (170 atoms): 29 to 109 s each on one H100.", "r²SCAN force constants by finite differences, in our DFT code, 4 runs (168 to 170 atoms): 228 to 1,411 s each on 8 vCPUs (AMD EPYC, Intel Xeon).", "r²SCAN relaxation and single point, in our DFT code, 3 runs (168 to 170 atoms): 159 to 685 s each on 8 vCPUs (AMD EPYC, Intel Xeon).", "the molecule O₂ in each method, in our DFT code (2 atoms): 256 s on 8 vCPUs (AMD EPYC).", "single points in HSE06, DD-PBE0, HISS, with the search for lower states, in our DFT code (168 atoms): 40 s on one H200.", "HSE06 relaxation and single point, in our DFT code (168 atoms): 27 s on one H200.", "single points in r²SCAN, HSE06, DD-PBE0, HISS, with the search for lower states, in our DFT code (168 atoms): 118 s on one H200.", "single points in HSE06, with the search for lower states, in our DFT code (168 atoms): 39 s on one H200."]}